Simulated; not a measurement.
{"material": "amorphous In₉₄W₆ oxide", "family": "amorphous oxide semiconductors", "design": {"base": "In", "second": "W", "second_percent": 6, "third": null, "third_percent": 0, "fourth": null, "fourth_percent": 0}, "nominal_atomic_percent": {"In": 36.29, "O": 61.39, "W": 2.32}, "method": "One cell of this glass, which learned potentials quenched from the melt and DFT then relaxed. One cell's values scatter about the glass's. Springs kept the hot anions from pairing. So fast a quench leaves more disorder than a real glass has, and the composition may really crystallise or unmix. VASP then calculated the cells in r²SCAN+rVV10 at one k-point, without spin. A cell counts as relaxed if no force is over 0.15 eV/Å. A learned potential proposes how the ions follow a strain or a field, and directions in which it slides are pinned. That can leave one cell's modulus a fifth too high. The moduli are Voigt's averages, an upper bound. Neighbours are counted within 1.32 times the cation's usual distance to its three nearest anions, and their means are over the cations. The mean bond length averages each kind of bond's median. The formation energy is from the elements' crystals and molecules, whose runs had their own cutoff and k-meshes, with no correction. The electrons' responses are plain r²SCAN's. ε∞ is from our DFT code, by perturbation theory on a 3×3×3 mesh, with the cells as VASP had relaxed them. The ions' part of κ is VASP's, with Born charges from a finite field at one k-point. The spectrum is VASP's, of independent electrons on a 3×3×3 mesh, with the empty bands raised by HSE06's shift. Tauc's line is fitted where α is 30,000 to 200,000 per cm, and no gap is given where it ends well below the cells' lowest transitions. The index is at 633 nm, from our DFT code's ε∞, with that spectrum's dispersion.", "check_against_measurements": {"summary": "Against measurements on dense films and bulk glasses of oxides and oxynitrides, this method's mean error, and its root-mean-square error in a change, were: density 1% low and 5% (45 cases); Young's modulus 18% low and 21% (29 cases); index 1% high and 3% (34 cases); dielectric constant κ 3% low and 37% (76 cases); Tauc gap 13% low and 23% (31 cases, and 1 with no value). Over amorphous materials of all sorts, they were 1% high and 2% for 50 bond lengths, and 1% high and 13% for 53 coordination numbers. No formation energy or thermal conductivity was compared. Those cases had ε∞ from VASP's finite field at one k-point, so the index and κ with our DFT code's ε∞ haven't been compared with measurements.", "properties": {"density": {"bar": "met", "least_change_taken_as_resolved": "12%"}, "Young's modulus": {"bar": "missed, with an error in a change of 21% (23% among films), against a bar of 11% and 64% for predicting no change", "least_change_taken_as_resolved": "26%"}, "refractive index": {"bar": "missed, with an error in a change of 4.1% among films, against a bar of 3.5% and 19% for predicting no change", "least_change_taken_as_resolved": "7%"}, "dielectric constant κ": {"bar": "missed, with an error in a change of 37% (45% among films), against a bar of 15% and 90% for predicting no change", "least_change_taken_as_resolved": "57%"}, "mean bond length": {"bar": "missed, with an error in a change of 2.7% among films, against a bar of 2% and 22% for predicting no change", "least_change_taken_as_resolved": "4%"}, "mean coordination number": {"bar": "missed, with an error in a change of 13% (15% among films), against a bar of 10% and 69% for predicting no change", "least_change_taken_as_resolved": "17%"}}}, "atoms_in_the_cell": {"In": 36, "O": 60, "W": 2}, "density_g_per_cm3": 6.84, "youngs_modulus_gpa": 97.82, "mean_coordination": 5.658, "mean_bond_length_angstrom": 2.15, "formation_energy_ev_per_atom": -1.821, "static_dielectric_constant": 16.247, "refractive_index": 2.18, "bulk_modulus_gpa": 92.251, "shear_modulus_gpa": 36.961, "electronic_dielectric_constant": 4.47, "hse06_gap_between_levels_at_gamma_ev": 2.383, "failures": [], "structure_from_the_learned_potential": {"cubic_cell_side_angstrom": 11.013, "positions_angstrom": {"In": [[1.109, 9.276, 4.593], [0.462, 2.255, 3.642], [0.116, 5.792, 6.303], [9.611, 6.57, 3.287], [4.235, 1.534, 1.736], [10.083, 8.444, 0.107], [8.848, 3.506, 5.958], [7.097, 7.306, 0.304], [1.351, 10.785, 10.554], [8.174, 9.036, 6.217], [4.631, 7.548, 2.721], [3.499, 7.196, 5.621], [4.869, 10.089, 4.575], [7.723, 9.193, 2.997], [8.878, 10.711, 9.142], [5.423, 7.152, 8.356], [5.928, 10.157, 10.875], [4.457, 5.023, 0.081], [7.227, 1.211, 3.969], [9.736, 0.794, 1.334], [8.42, 5.676, 8.58], [3.16, 8.157, 10.572], [10.786, 0.563, 6.179], [3.177, 4.17, 3.431], [7.242, 2.561, 10.333], [3.419, 10.195, 7.566], [0.538, 8.737, 7.715], [1.3, 5.944, 9.396], [6.232, 0.761, 7.227], [9.73, 4.914, 0.511], [6.791, 6.423, 5.522], [1.558, 6.749, 2.044], [4.224, 1.659, 9.653], [5.55, 3.75, 6.821], [1.583, 3.167, 0.65], [10.447, 2.745, 9.045]], "O": [[1.458, 3.746, 4.867], [4.501, 0.315, 6.183], [6.119, 2.476, 8.547], [2.243, 9.403, 9.2], [9.653, 1.241, 7.815], [3.321, 0.263, 0.228], [6.079, 8.888, 1.737], [6.452, 5.938, 9.67], [8.231, 7.716, 4.488], [3.386, 6.218, 9.664], [4.951, 3.433, 2.59], [7.468, 7.38, 7.342], [0.635, 0.275, 4.259], [8.429, 0.084, 2.683], [10.996, 10.209, 0.984], [5.863, 1.182, 0.211], [7.637, 2.82, 2.684], [7.423, 4.746, 6.853], [10.056, 4.264, 7.536], [3.616, 2.854, 7.859], [10.709, 2.584, 1.703], [5.457, 7.866, 4.616], [6.909, 2.246, 5.804], [0.424, 4.332, 10.291], [5.228, 8.321, 10.2], [3.06, 8.151, 1.57], [8.782, 3.915, 9.907], [0.307, 7.86, 3.334], [8.89, 1.287, 10.511], [3.629, 3.087, 10.935], [4.177, 8.327, 7.237], [1.547, 10.257, 6.67], [4.948, 5.806, 6.659], [5.612, 6.102, 1.538], [1.859, 4.914, 7.358], [1.214, 2.073, 6.933], [10.833, 6.807, 8.172], [0.981, 7.383, 10.953], [2.363, 2.377, 2.526], [7.041, 10.248, 4.863], [4.936, 10.934, 8.86], [3.157, 9.002, 4.317], [9.034, 6.652, 10.409], [2.645, 4.996, 1.391], [10.922, 5.435, 2.086], [8.806, 7.914, 1.735], [9.711, 2.013, 4.874], [3.176, 6.208, 3.777], [9.668, 5.285, 4.97], [10.168, 9.49, 6.184], [10.607, 9.638, 9.375], [7.486, 10.281, 7.723], [0.983, 1.743, 10.097], [3.885, 3.452, 5.423], [1.395, 7.461, 6.043], [8.179, 5.322, 1.928], [7.908, 9.404, 10.579], [6.318, 3.95, 0.506], [5.322, 0.562, 3.194], [6.471, 5.02, 4.026]], "W": [[2.383, 3.357, 6.586], [6.669, 4.295, 2.373]]}}, "structure_relaxed_by_dft": {"cubic_cell_side_angstrom": 10.985, "positions_angstrom": {"In": [[1.105, 9.271, 4.579], [0.441, 2.275, 3.617], [0.121, 5.774, 6.281], [9.588, 6.551, 3.284], [4.238, 1.529, 1.725], [10.055, 8.424, 0.11], [8.816, 3.498, 5.949], [7.093, 7.261, 0.323], [1.348, 10.754, 10.524], [8.14, 9.007, 6.224], [4.626, 7.524, 2.721], [3.494, 7.18, 5.614], [4.864, 10.084, 4.547], [7.695, 9.162, 3.015], [8.851, 10.69, 9.118], [5.388, 7.116, 8.355], [5.921, 10.123, 10.857], [4.468, 5.015, 0.062], [7.267, 1.222, 3.968], [9.705, 0.799, 1.332], [8.411, 5.673, 8.566], [3.155, 8.15, 10.552], [10.728, 0.574, 6.149], [3.168, 4.157, 3.428], [7.228, 2.559, 10.284], [3.398, 10.181, 7.531], [0.531, 8.72, 7.692], [1.291, 5.944, 9.363], [6.212, 0.751, 7.193], [9.72, 4.858, 0.526], [6.781, 6.398, 5.517], [1.563, 6.732, 2.049], [4.209, 1.642, 9.622], [5.54, 3.736, 6.774], [1.595, 3.164, 0.633], [10.442, 2.738, 8.991]], "O": [[1.439, 3.75, 4.855], [4.473, 0.337, 6.15], [6.082, 2.477, 8.508], [2.237, 9.372, 9.163], [9.576, 1.254, 7.773], [3.319, 0.242, 0.233], [6.059, 8.874, 1.746], [6.421, 5.891, 9.664], [8.224, 7.691, 4.503], [3.387, 6.213, 9.62], [4.94, 3.422, 2.597], [7.436, 7.358, 7.355], [0.615, 0.293, 4.228], [8.438, 0.06, 2.696], [10.968, 10.189, 0.984], [5.86, 1.177, 0.198], [7.643, 2.786, 2.61], [7.407, 4.737, 6.859], [10.043, 4.254, 7.506], [3.561, 2.802, 7.854], [10.665, 2.61, 1.669], [5.468, 7.851, 4.603], [6.888, 2.252, 5.785], [0.436, 4.318, 10.249], [5.227, 8.287, 10.192], [3.059, 8.14, 1.577], [8.77, 3.902, 9.87], [0.308, 7.838, 3.339], [8.881, 1.288, 10.477], [3.631, 3.08, 10.902], [4.18, 8.321, 7.216], [1.522, 10.269, 6.649], [4.927, 5.788, 6.643], [5.614, 6.072, 1.557], [1.875, 4.921, 7.348], [1.124, 2.112, 6.926], [10.767, 6.794, 8.15], [0.984, 7.374, 10.929], [2.352, 2.363, 2.511], [7.025, 10.247, 4.887], [4.925, 10.888, 8.829], [3.151, 8.989, 4.331], [9.025, 6.62, 10.402], [2.662, 4.995, 1.374], [10.911, 5.409, 2.096], [8.788, 7.896, 1.75], [9.632, 2.007, 4.82], [3.168, 6.195, 3.775], [9.631, 5.264, 4.959], [10.125, 9.479, 6.174], [10.583, 9.623, 9.348], [7.446, 10.241, 7.726], [1.002, 1.734, 10.047], [3.866, 3.427, 5.414], [1.393, 7.452, 6.044], [8.164, 5.314, 1.926], [7.907, 9.38, 10.563], [6.3, 3.924, 0.504], [5.351, 0.575, 3.174], [6.486, 4.962, 4.047]], "W": [[2.359, 3.344, 6.578], [6.658, 4.27, 2.362]]}}, "run_times": ["melt and quench on the learned potential PET-MAD-S 1.6, 2 runs (102 atoms): 2,861 to 2,880 s each on 16 vCPUs (Intel Xeon).", "r²SCAN response to a field in our DFT code, 4 runs (98 to 102 atoms): 31 to 33 s each on one H100."]}